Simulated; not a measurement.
{"material": "amorphous SiO₂/largely crystalline HfO₂ with an oxide layer of 75% Li and 25% Y", "family": "dipole layers between amorphous silica and largely crystalline hafnia", "design": {"dopant": "Y", "codopant": "Li", "share": 75}, "added_cations_1e14_per_cm2": {"Li": 5.44, "Y": 1.81}, "method": "Learned potentials made this structure. NEP89 quenched the two films, and PET-MAD relaxed them, and then, with every mass set to 25 u, melted the middle of the stack at 5000 K, held it at 3200 K for 4.5 ps, cooled it to 1400 K in 9 ps and then to 100 K, and relaxed it. r²SCAN at 500 eV (PAW, Γ point, dipole correction) then relaxed it for up to 12 steps, towards 0.12 eV/Å. Atoms tagged 0 stayed where the potentials put them, and those tagged 2 moved as one body. The undoped stacks' and crystalline oxides' values were calculated beforehand in the DFT code, with the same PAW files. A threshold shift is the vacuum step of a blank, which is the same stack with a layer of HfO₂, less this stack's.", "check_against_measurements": "This method missed its check: for six elements, differences between mean shifts were 0.32 V off, where 0.25 was allowed and predicting no change gives 0.44. That supports a large change's direction, and not its size. The other quantities are unchecked. No measured shift was compared for Li. Measured with Y alone, in other stacks: −0.14 V for 0.1 nm of its oxide, and −0.22 V for 0.7 nm (Zheng et al., IEEE Transactions on Electron Devices, 2022).", "limits": "There is no silicon channel, gate metal or fixed charge, and the layer was put at the interface by hand. The potentials have no explicit long-range electrostatics. PET-MAD's energies favour large dipoles more than r²SCAN's do, so it probably exaggerates differences between layers. The slab's free faces can set its gap. The melt's height is fixed by an assumed volume for each oxide, which the added thickness mostly repeats.", "note": "This is one small glass. Its step scatters from glass to glass by 0.6 to 1.2 V, depending on the layer, so only the mean of many is a prediction. A state's shares are as the DFT code divides it among the atoms, and another division would give other shares.", "zero_of_the_shifts": "The blank only adds HfO₂ to HfO₂, which should shift nothing, yet its vacuum step lies 0.26 ± 0.05 V from that of the stack with no layer, for an unknown cause. So the zero of these shifts is unsure by about that much, and those from the blank were mostly more negative than the measured ones.", "threshold_shift_of_all_cells_V": {"mean": -0.751, "standard_error": 0.082, "cells": 127, "mean_from_the_stack_with_no_layer": -0.49}, "r2SCAN": {"vacuum_step_hafnia_less_silica_eV": -0.915, "slab_gap_eV": 4.389, "highest_filled_state_shares": {"O": 0.93, "Si": 0.04, "Hf": 0.0, "Li": 0.03, "Y": 0.0}, "lowest_empty_state_shares": {"O": 0.38, "Si": 0.0, "Hf": 0.62, "Li": 0.0, "Y": 0.0}, "threshold_shift_V": -0.101, "largest_force_left_eV_per_angstrom": 0.347, "dopants": {"Li": {"effective_coordination_number": 2.78, "oxygen_bond_angstrom": 1.942, "share_of_its_oxygens_on_Si": 0.92, "share_of_its_oxygens_on_Hf": 0.31}, "Y": {"effective_coordination_number": 5.35, "oxygen_bond_angstrom": 2.257, "share_of_its_oxygens_on_Si": 0.89, "share_of_its_oxygens_on_Hf": 0.44}}, "Si_O_Si_bridges": 37, "oxygens_on_one_Si": 22, "O_O_bonds": 0}, "structure_from_the_learned_potentials": {"cell_angstrom": [10.5, 10.5, 28.0], "elements": "O Si O O O Si Si Si Si O O Si O O O O Si O O O O O O Si O Si O O O O O Si O O O O Si O O Si O O Si O Si Si O O O Si Si Si Si O Si Si O Si O O O Si Si O O O O O O O O O O Hf O O O Hf Hf Hf O O O Hf O O O O Hf Hf Hf Hf O Hf Hf O O O O O Hf Hf O O O Hf Hf Hf O O O O O O O Hf O O O O O O O Hf O O Hf Hf Hf O O Hf O O O O Hf O O O O O O Hf O O Li Y Y Li Li Li O O Li O O Li", "tags": "10011101111111000001100011010111011110101011100001010001110100000111000122221112212121111111212211222121222122221112111221121212211122112211221211111111111111", "positions_angstrom": [[5.114, 7.964, 15.115], [4.524, 10.298, 5.888], [1.972, 4.996, 6.434], [3.04, 10.487, 9.642], [1.827, 4.365, 10.941], [3.72, 4.014, 15.816], [3.104, 3.962, 7.004], [8.699, 6.399, 14.131], [6.141, 9.267, 11.224], [0.745, 8.297, 10.551], [8.968, 6.569, 12.545], [3.73, 8.734, 15.483], [7.44, 2.634, 9.995], [7.745, 7.61, 14.674], [4.598, 0.019, 7.526], [3.506, 0.895, 5.224], [0.924, 6.164, 6.899], [7.426, 4.479, 6.281], [9.435, 8.549, 8.598], [1.386, 5.85, 13.215], [5.581, 9.423, 12.709], [1.912, 10.171, 6.829], [0.801, 6.593, 8.468], [9.848, 1.529, 6.232], [9.958, 6.611, 15.169], [8.103, 6.634, 11.139], [3.828, 8.836, 5.664], [8.712, 1.763, 12.052], [4.62, 3.964, 6.337], [3.468, 3.411, 17.327], [4.473, 4.785, 10.922], [10.405, 7.538, 9.449], [3.237, 8.404, 8.182], [9.445, 2.63, 15.181], [7.212, 7.992, 11.124], [5.79, 3.021, 12.596], [2.689, 1.238, 10.652], [7.57, 10.186, 7.481], [0.712, 3.281, 13.237], [2.565, 8.672, 6.708], [3.236, 0.949, 12.099], [9.697, 3.078, 6.638], [0.392, 2.166, 14.47], [5.303, 5.496, 13.46], [4.806, 4.313, 12.487], [2.15, 1.126, 6.107], [9.974, 0.565, 7.545], [9.91, 5.659, 6.515], [6.497, 2.114, 6.868], [3.272, 4.117, 10.053], [7.138, 0.727, 6.297], [7.93, 1.283, 10.737], [8.919, 4.444, 6.987], [8.658, 4.427, 8.605], [4.135, 9.626, 8.81], [7.334, 4.168, 9.526], [5.219, 9.062, 9.869], [1.8, 4.387, 12.684], [6.092, 4.233, 8.483], [1.081, 1.326, 10.577], [2.488, 2.455, 7.003], [8.942, 10.105, 8.363], [6.124, 3.7, 6.94], [1.508, 7.546, 6.225], [8.492, 1.073, 5.452], [7.289, 5.242, 10.77], [8.895, 0.352, 9.801], [9.304, 6.553, 10.092], [3.309, 4.565, 8.469], [6.03, 0.002, 5.352], [0.724, 1.404, 5.375], [3.43, 2.52, 9.976], [3.605, 2.65, 20.958], [5.355, 3.766, 21.239], [0.108, 5.176, 20.757], [5.349, 5.137, 22.708], [7.225, 6.343, 16.89], [6.984, 10.186, 18.557], [6.861, 5.236, 18.56], [7.108, 1.183, 22.348], [7.106, 10.426, 20.766], [5.351, 3.911, 19.078], [1.854, 10.387, 22.72], [5.896, 2.065, 16.617], [7.103, 7.9, 20.949], [5.386, 9.144, 19.219], [1.808, 9.028, 19.18], [10.349, 9.129, 16.847], [1.468, 6.301, 15.465], [3.617, 9.951, 18.59], [0.192, 5.404, 18.64], [1.563, 2.583, 17.583], [3.594, 5.177, 20.757], [8.909, 2.911, 17.248], [8.859, 3.765, 21.242], [8.852, 5.14, 22.709], [7.016, 3.75, 16.916], [2.354, 4.569, 15.226], [8.861, 10.387, 22.718], [5.356, 10.388, 22.722], [5.353, 9.018, 21.249], [3.752, 5.176, 18.597], [3.602, 10.426, 20.765], [7.83, 5.06, 14.36], [0.108, 2.65, 20.96], [3.599, 6.428, 22.342], [1.856, 3.767, 21.245], [0.232, 10.126, 18.51], [0.107, 10.428, 20.761], [0.102, 7.902, 20.952], [5.359, 2.33, 22.768], [1.848, 7.58, 22.772], [8.801, 4.121, 18.987], [5.232, 6.397, 18.752], [2.139, 0.826, 18.226], [3.607, 1.181, 22.348], [5.089, 0.74, 17.826], [8.854, 9.449, 19.104], [3.305, 3.838, 12.96], [1.858, 2.33, 22.776], [5.353, 7.578, 22.77], [6.649, 1.367, 14.907], [2.447, 7.87, 14.922], [7.1, 6.43, 22.338], [0.106, 4.102, 17.112], [7.098, 5.176, 20.753], [6.049, 6.238, 15.2], [8.854, 9.018, 21.245], [0.108, 1.179, 22.349], [10.251, 1.597, 18.022], [3.663, 10.23, 14.892], [8.735, 7.915, 16.757], [7.11, 2.651, 20.955], [8.849, 7.58, 22.769], [1.522, 2.082, 15.643], [1.825, 4.007, 19.161], [1.851, 9.018, 21.246], [3.601, 7.901, 20.958], [7.267, 9.181, 16.911], [4.582, 2.844, 15.148], [1.852, 5.138, 22.719], [8.857, 2.331, 22.775], [7.606, 1.4, 17.675], [0.102, 6.432, 22.342], [3.552, 8.757, 17.072], [6.687, 0.304, 10.996], [1.731, 0.034, 14.855], [4.771, 0.978, 13.476], [7.74, 2.87, 13.702], [1.164, 9.975, 9.889], [0.442, 3.032, 10.401], [10.495, 0.906, 12.086], [0.338, 0.721, 13.832], [9.376, 6.779, 18.283], [6.507, 9.047, 14.388], [4.582, 5.327, 16.309], [1.845, 6.129, 17.535], [0.828, 7.256, 12.108]]}, "structure_after_r2SCAN": {"cell_angstrom": [10.5, 10.5, 28.0], "elements": "O Si O O O Si Si Si Si O O Si O O O O Si O O O O O O Si O Si O O O O O Si O O O O Si O O Si O O Si O Si Si O O O Si Si Si Si O Si Si O Si O O O Si Si O O O O O O O O O O Hf O O O Hf Hf Hf O O O Hf O O O O Hf Hf Hf Hf O Hf Hf O O O O O Hf Hf O O O Hf Hf Hf O O O O O O O Hf O O O O O O O Hf O O Hf Hf Hf O O Hf O O O O Hf O O O O O O Hf O O Li Y Y Li Li Li O O Li O O Li", "tags": "10011101111111000001100011010111011110101011100001010001110100000111000122221112212121111111212211222121222122221112111221121212211122112211221211111111111111", "positions_angstrom": [[5.105, 7.801, 14.888], [4.524, 10.298, 5.888], [1.972, 4.996, 6.434], [3.094, 10.428, 9.728], [1.752, 4.331, 10.857], [3.674, 3.789, 15.477], [3.104, 3.962, 7.004], [8.701, 6.178, 14.03], [6.148, 9.142, 11.137], [0.763, 8.326, 10.535], [8.969, 6.439, 12.475], [3.667, 8.54, 15.083], [7.369, 2.564, 9.897], [7.79, 7.383, 14.628], [4.598, 0.019, 7.526], [3.506, 0.895, 5.224], [0.924, 6.164, 6.899], [7.426, 4.479, 6.281], [9.435, 8.549, 8.598], [1.345, 5.778, 13.108], [5.421, 9.16, 12.547], [1.912, 10.171, 6.829], [0.801, 6.593, 8.468], [9.848, 1.529, 6.232], [9.948, 6.173, 15.084], [8.129, 6.558, 11.088], [3.828, 8.836, 5.664], [8.636, 1.784, 12.011], [4.62, 3.964, 6.337], [3.466, 2.94, 16.911], [4.416, 4.698, 10.853], [10.41, 7.528, 9.46], [3.237, 8.404, 8.182], [9.414, 2.261, 14.869], [7.275, 7.941, 11.038], [5.728, 2.837, 12.382], [2.601, 1.17, 10.699], [7.57, 10.186, 7.481], [0.614, 3.18, 12.966], [2.565, 8.672, 6.708], [3.103, 0.893, 12.179], [9.697, 3.078, 6.638], [0.337, 1.919, 14.086], [5.21, 5.284, 13.353], [4.734, 4.119, 12.36], [2.15, 1.126, 6.107], [9.974, 0.565, 7.545], [9.91, 5.659, 6.515], [6.497, 2.114, 6.868], [3.184, 4.053, 10.014], [7.138, 0.727, 6.297], [7.835, 1.269, 10.729], [8.919, 4.444, 6.987], [8.658, 4.427, 8.605], [4.135, 9.626, 8.81], [7.337, 4.127, 9.501], [5.319, 9.024, 9.724], [1.738, 4.322, 12.568], [6.092, 4.233, 8.483], [1.01, 1.158, 10.512], [2.488, 2.455, 7.003], [8.942, 10.105, 8.363], [6.124, 3.7, 6.94], [1.508, 7.546, 6.225], [8.492, 1.073, 5.452], [7.292, 5.178, 10.752], [8.807, 0.292, 9.829], [9.314, 6.518, 10.036], [3.309, 4.565, 8.469], [6.03, 0.002, 5.352], [0.724, 1.404, 5.375], [3.335, 2.448, 10.004], [3.618, 1.976, 20.588], [5.368, 3.093, 20.87], [0.122, 4.503, 20.388], [5.362, 4.464, 22.339], [7.044, 6.146, 16.747], [6.893, 9.8, 18.245], [7.019, 4.776, 18.23], [7.121, 0.51, 21.979], [7.119, 9.753, 20.397], [5.429, 3.263, 18.547], [1.867, 9.713, 22.351], [5.683, 1.921, 16.616], [7.116, 7.227, 20.58], [5.377, 8.582, 18.819], [1.846, 8.441, 18.84], [10.539, 8.311, 16.622], [1.464, 6.283, 15.309], [3.604, 9.412, 18.225], [0.201, 4.825, 18.335], [1.556, 2.043, 17.166], [3.607, 4.504, 20.388], [8.882, 2.337, 16.945], [8.872, 3.091, 20.872], [8.865, 4.466, 22.34], [7.158, 3.445, 16.498], [2.303, 4.499, 15.071], [8.874, 9.714, 22.349], [5.369, 9.714, 22.352], [5.366, 8.344, 20.88], [3.79, 4.67, 18.266], [3.615, 9.752, 20.396], [7.733, 4.902, 14.189], [0.121, 1.976, 20.59], [3.612, 5.755, 21.973], [1.869, 3.094, 20.876], [0.294, 9.541, 18.159], [0.12, 9.754, 20.392], [0.115, 7.228, 20.583], [5.372, 1.656, 22.399], [1.861, 6.907, 22.403], [8.814, 3.415, 18.715], [5.296, 5.762, 18.67], [2.108, 0.299, 17.936], [3.62, 0.507, 21.979], [5.014, 0.264, 17.527], [8.838, 8.764, 18.648], [3.218, 3.696, 12.845], [1.871, 1.656, 22.406], [5.366, 6.904, 22.401], [6.564, 1.112, 14.893], [2.429, 7.743, 14.356], [7.114, 5.757, 21.968], [0.093, 3.518, 16.862], [7.111, 4.502, 20.384], [5.998, 6.073, 15.024], [8.867, 8.344, 20.876], [0.121, 0.505, 21.98], [10.234, 0.908, 17.445], [3.718, 10.082, 14.664], [8.671, 7.496, 16.742], [7.123, 1.978, 20.586], [8.862, 6.906, 22.4], [1.553, 1.866, 15.183], [1.842, 3.385, 18.794], [1.864, 8.344, 20.876], [3.614, 7.227, 20.589], [7.348, 8.978, 16.561], [4.668, 2.707, 14.842], [1.865, 4.464, 22.35], [8.87, 1.657, 22.406], [7.387, 1.159, 17.679], [0.115, 5.758, 21.973], [3.32, 8.297, 16.641], [6.626, 0.256, 11.119], [2.144, 0.152, 13.725], [4.94, 0.742, 13.26], [7.552, 2.742, 13.75], [1.236, 9.918, 9.64], [0.227, 2.782, 11.009], [10.244, 0.34, 11.704], [0.358, 0.51, 13.374], [9.093, 5.98, 18.114], [6.666, 8.996, 14.712], [4.548, 5.036, 16.148], [1.797, 5.715, 17.407], [1.458, 7.428, 12.128]]}, "run_times": ["melt and quench of 2 cells with the learned potential PET-MAD, 64 runs (158 atoms): 1,985 to 5,179 s each on 4 vCPUs (AMD EPYC, Intel Xeon).", "r²SCAN relaxation, 127 runs (158 atoms): 90 to 595 s each on 16 vCPUs (AMD EPYC, Intel Xeon).", "HSE06 single point, 4 runs (158 atoms): 403 to 1,016 s each on 16 vCPUs (AMD EPYC, Intel Xeon)."]}